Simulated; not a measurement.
{"formula": "CsLiZn2H6", "space_group": "C2/c", "property": "band gap", "method": {"name": "HSE06, without phonons or spin–orbit coupling, but for the values that name the coupling", "program": "dft", "known_error": "In our tests on crystals other than halides to which it gave 4 to 6 eV, HSE06 missed 14 measured band gaps by 0.4 eV on average, nearly always too narrow, and 28 edges of absorption by as much, either way."}, "notes": ["HSE06's band edges were sought on its k-mesh, at points where the ground state's bands lie at or near their edges, and where its own levels pointed to a narrower gap. So a place that symmetry doesn't fix is usually taken from those bands, and is only rough.", "Coordinates of k are in the reciprocal axes of the conventional cell."], "values": {"band_gap_eV": 4.6, "gap_type": "indirect", "valence_top_at": "Γ", "conduction_bottom_at": "near k = (0.18, 0.01, 0.38)", "least_direct_gap_eV": 4.92, "least_direct_gap_at": "near k = (0.13, 1, 0.01)", "band_gap_with_spin_orbit_eV": 4.6}, "structure": {"cell": {"a": 9.942, "b": 13.39, "c": 5.11, "beta": 100.82}, "sites": [["Cs", "4e", 0, 0.205, 0.25], ["Li", "4e", 0, 0.5148, 0.25], ["Zn", "8f", 0.2472, 0.4319, 0.1185], ["H", "8f", 0.079, 0.4224, 0.057], ["H", "8f", 0.175, 0.1684, 0.7918], ["H", "8f", 0.2099, 0.0292, 0.1718]], "relaxed_in": "r²SCAN", "starting_structure": "a calculated one from the Alexandria database"}, "ground_state": {"method": "r²SCAN", "program": "dft", "energy_above_hull_meV_per_atom": 14, "band_gap_eV": 3.84, "magnetic_order": "none"}, "notes_on_the_results": {"notes": ["Spin–orbit coupling doesn't change the gap in r²SCAN on this structure, and so is taken not to change HSE06's."]}, "run_times": {"this_property": ["HSE06 single point with band energies (20 atoms, 16 k-points, bands at 3 k-points): 7 s on 16 vCPUs (AMD EPYC).", "r²SCAN+SOC single point with band energies (20 atoms, 36 k-points, with a search for the band edges over many further k-points): 16 s on 16 vCPUs (Intel Xeon).", "Together these used 6.1 vCPU-minutes.", "Of these, the runs added for a study of the band edges with spin–orbit coupling (methods run: r²SCAN+SOC) used 4.3 vCPU-minutes.", "A calculation may also rest on runs that weren't added for it."]}}